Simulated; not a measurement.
{"formula": "ZnGeSe2", "space_group": "P3m1", "property": "Seebeck coefficient against doping and temperature", "of": {"carriers": "electrons"}, "method": {"name": "Boltzmann equation at a constant relaxation time, on HSE06's bands with spin–orbit coupling, as our own script fitted them to its levels and r²SCAN's", "program": "The DFT code and BoltzTraP2 26.3.1", "known_error": "In our only tests with gaps over 1 eV in r²SCAN, on three oxides and TiCoSb, whose gaps reach 2.2 eV, it fell short of all 14 measured coefficients, typically by a third."}, "notes": ["BoltzTraP2 interpolated the bands from 496 k-points that symmetry leaves distinct, and misses further points near the edges by about 1 meV.", "Each mass is that of one parabolic band with as many electrons and the same conductivity or Seebeck coefficient.", "While one sign of carrier conducts, the coefficient depends on how the relaxation time changes with energy, and not on its length. The second set of values has scattering in proportion to the density of states, which in doped crystals missed measurements by more, nearly always falling short, and sometimes had the wrong sign.", "Doping only moves the Fermi level in the static crystal's bands, which is crude at 10²¹ per cm³. Phonon drag and polarons are left out, and whether the crystal can be so doped or so heated isn't calculated.", "The remaining notes are on the crystal's structure and ground state.", "The gap in r²SCAN+rVV10 is typically 20 to 30% too narrow, by our tests."], "caution": "Some of these results are doubtful; see the notes after them.", "structure": {"cell": {"a": 3.956, "c": 6.824}, "sites": [["Zn", "1a", 0, 0, 0], ["Ge", "1b", "1/3", "2/3", 0.4452], ["Se", "1a", 0, 0, 0.6378], ["Se", "1c", "2/3", "1/3", 0.1261]], "relaxed_in": "r²SCAN+rVV10", "starting_structure": "a calculated one from the Alexandria database"}, "values": {"net_doping_per_cm3": [1e+18, 1e+19, 1e+20, 1e+21], "seebeck_coefficient_microvolt_per_K": {"300 K": [-431, -240, -92, -49], "600 K": [-553, -358, -192, -91], "900 K": [-643, -447, -265, -125]}, "seebeck_coefficient_with_scattering_by_density_of_states_microvolt_per_K": {"300 K": [-371, -184, -44, -25], "600 K": [-465, -270, -94, -32], "900 K": [-529, -332, -148, -45]}, "seebeck_coefficient_by_axis_microvolt_per_K": {"a": {"300 K": [-431, -240, -89, -46], "600 K": [-546, -351, -182, -85], "900 K": [-631, -434, -252, -117]}, "c": {"300 K": [-439, -257, -270, -65], "600 K": [-746, -551, -355, -119], "900 K": [-784, -585, -379, -163]}}, "conductivity_over_relaxation_time_1e18_per_ohm_m_s": {"300 K": [0.099, 0.98, 9.1, 74], "600 K": [0.09, 0.9, 8.5, 71], "900 K": [0.082, 0.81, 7.9, 67]}, "conductivity_over_relaxation_time_by_axis_1e18_per_ohm_m_s": {"a": {"300 K": [0.15, 1.4, 13, 92], "600 K": [0.13, 1.3, 12, 88], "900 K": [0.11, 1.1, 11, 83]}, "c": {"300 K": [0.0041, 0.04, 0.47, 38], "600 K": [0.0099, 0.1, 1.5, 36], "900 K": [0.02, 0.2, 2.3, 35]}}, "undoped_seebeck_coefficient_microvolt_per_K": {"900 K": -312}, "undoped_seebeck_coefficient_with_scattering_by_density_of_states_microvolt_per_K": {"900 K": -550}, "undoped_seebeck_coefficient_by_axis_microvolt_per_K": {"a": {"900 K": -458}, "c": {"900 K": 405}}, "undoped_conductivity_over_relaxation_time_1e18_per_ohm_m_s": {"900 K": 0.0007}, "undoped_conductivity_over_relaxation_time_by_axis_1e18_per_ohm_m_s": {"a": {"900 K": 0.00087}, "c": {"900 K": 0.00035}}, "undoped_carriers_of_each_sign_per_cm3": {"900 K": 5600000000000000.0}, "fermi_level_above_the_conduction_band_bottom_eV": {"300 K": [-0.06, 0.0, 0.12, 0.33], "600 K": [-0.19, -0.07, 0.08, 0.32], "900 K": [-0.35, -0.17, 0.03, 0.29]}, "conductivity_mass_in_electron_masses": {"300 K": [0.28, 0.29, 0.31, 0.38], "600 K": [0.31, 0.31, 0.33, 0.4], "900 K": [0.35, 0.35, 0.36, 0.42]}, "seebeck_mass_in_electron_masses": {"300 K": [0.62, 0.62, 0.71, 1.6], "600 K": [0.79, 0.81, 0.96, 1.6], "900 K": [1.1, 1.1, 1.2, 1.6]}, "highest_power_factor_over_relaxation_time_1e10_W_per_m_K2_s": {"300 K": 21, "600 K": 60, "900 K": 100}, "doping_at_that_power_factor_per_cm3": {"300 K": 6e+20, "600 K": 7e+20, "900 K": 1e+21}, "seebeck_coefficient_at_that_power_factor_microvolt_per_K": {"300 K": -66, "600 K": -105, "900 K": -127}, "with_a_coefficient_of_at_least_100_microvolt_per_K": {"highest_power_factor_over_relaxation_time_1e10_W_per_m_K2_s": {"300 K": 7.6}, "doping_at_that_power_factor_per_cm3": {"300 K": 8e+19}, "seebeck_coefficient_at_that_power_factor_microvolt_per_K": {"300 K": -100}}, "gap_of_these_bands_eV": 1.57}, "ground_state": {"method": "r²SCAN+rVV10", "program": "dft", "energy_above_hull_meV_per_atom": 82, "magnetic_order": "none"}, "notes_on_the_results": {"notes": ["The bands are r²SCAN's, corrected by a fit to HSE06's own levels at 57 k-points. Near the edges the fit misses a point that is left out of it by about 2 meV, on average.", "The bands have a gap of 1.57 eV, against a gap of 1.27 eV in r²SCAN with spin–orbit coupling.", "Within 0.3 eV of their bottom, the conduction bands have minima at Γ (one valley), at M (3 valleys, 0.17 eV higher) and at a point near k = (0, 0.27, 0.12) (6 valleys, 0.23 eV higher). Here k is in the reciprocal axes of the conventional cell. Valleys with a barrier of under 15 meV between them count as one.", "The undoped values hang on the gap, and the coefficient above all on the assumption that electrons and holes have the same relaxation time. At 900 K they hold only for a perfect crystal, since a real one's defects can outnumber so few carriers. At 900 K the coefficient can be tens of μV/K off, since the sums count no state over 18 kT from the Fermi level. At 300 and 600 K the gap is too wide for the sums to give them.", "The values without an axis are for grains of all orientations side by side. It can conduct under 5% as well along c as it does at best, so the coefficient there is of little use.", "The highest power factor is sought among the dopings of 10¹⁷ to 10²¹ per cm³ that give the coefficient the carriers' own sign, and leave the Fermi level within 0.5 eV of the gap. At 300 K its coefficient is under 100 μV/K in size, so the carriers' own conduction of heat would leave a poor thermoelectric."]}, "run_times": {"this_property": ["r²SCAN single point, 2 runs (4 atoms): 6 s (144 k-points) and 9 s (450 k-points) on 4 vCPUs (AMD EPYC).", "r²SCAN single point with band energies, 3 runs (4 atoms, 144 k-points): from 6 s (bands at 12 k-points) to 8 s (bands at 77 k-points) on 4 vCPUs (AMD EPYC), summing to 21 s.", "r²SCAN+SOC single point with band energies, 5 runs (4 atoms, 144 k-points): from 16 s (bands at 17 k-points) to 36 s (bands at 54 k-points) on 4 vCPUs (Intel Xeon), summing to 1.8 min.", "r²SCAN+SOC single point with band energies, 3 runs (4 atoms, 144 k-points): from 6 s (bands at 128 k-points) to 32 s (bands at 129 k-points) on 16 vCPUs, summing to 59 s.", "Gaussian-process model of a hybrid's correction to the bands, 3 runs: 1 s each on 4 vCPUs (AMD EPYC), summing to 3 s.", "HSE06+SOC single point with band energies, 2 runs (4 atoms, 75 k-points, light settings): 42 s (bands at 20 k-points) and 2.2 min (bands at 25 k-points) on 16 vCPUs.", "BoltzTraP2, band interpolation and Boltzmann transport (4 atoms, 8 bands, 496 irreducible k-points): 16 s on 4 vCPUs (AMD EPYC).", "BoltzTraP2, band interpolation and search for valleys (4 atoms, 8 bands, 496 irreducible k-points): 15 s on 4 vCPUs (AMD EPYC).", "Together these used 75 vCPU-minutes."]}}